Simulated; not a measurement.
{"formula": "CuGa5Se8", "space_group": "P-42m", "property": "band gap under pressure", "method": {"name": "r²SCAN, from cells of slightly less and more volume with the shape and atoms relaxed, at 0 K", "program": "dft", "known_error": "In our tests of r²SCAN on nine mostly stiff crystals without moments, the gap's dE/d ln V was on average 1.0 eV from the measured one and its dE/dP 7 meV per GPa, though a soft crystal's error per GPa can be many times that."}, "notes": ["The remaining notes are on the crystal's structure and ground state.", "r²SCAN puts Cu's and Ag's filled d levels too high, so such a compound's gap is typically 0.6 to 1.1 eV too narrow, and can close."], "structure": {"cell": {"a": 5.467, "c": 11.195}, "sites": [["Cu", "1a", 0, 0, 0], ["Ga", "1b", 0.5, 0.5, 0.5], ["Ga", "4m", 0, 0.5, 0.2455], ["Se", "4n", 0.2351, 0.2351, 0.3837], ["Se", "4n", 0.2592, 0.2592, 0.8802]], "relaxed_in": "r²SCAN", "starting_structure": "a calculated one from the Materials Project"}, "values": {"gap_slope_with_pressure_meV_per_GPa": 76.6, "gap_slope_with_log_volume_eV": -3.48, "least_direct_gap_slope_with_log_volume_eV": -3.33, "hydrostatic_bulk_modulus_GPa": 45.4}, "ground_state": {"method": "r²SCAN", "program": "dft", "energy_above_hull_meV_per_atom": 2, "band_gap_eV": 0.8, "magnetic_order": "none"}, "notes_on_the_results": {"notes": ["With 2% less and more volume (steps of 0.02 in ln V), and the shape and atoms relaxed, the pressure changes by +0.95 and −0.87 GPa, which is a bulk modulus of 45.4 GPa. Each 1% of volume changes a by 0.30% and c by 0.39%.", "The r²SCAN gap changes by +71 meV when squeezed and by −68 meV when stretched, so dE/d ln V is −3.48 eV and dE/dP is 76.6 meV per GPa.", "The least direct gap changes by +67 meV when squeezed and by −66 meV when stretched, so its dE/d ln V is −3.33 eV and its dE/dP is 73.4 meV per GPa."]}, "run_times": {"this_property": ["r²SCAN relaxation in a fixed cell, 5 runs (14 atoms, 128 k-points): from 14 s (1 step) to 26 s (4 steps) on 16 vCPUs (AMD EPYC), summing to 94 s.", "r²SCAN single point with band energies, 3 runs (14 atoms, 64 k-points, bands at 15 k-points): 22 to 23 s each on 4 vCPUs (AMD EPYC), summing to 68 s.", "Together these used 30 vCPU-minutes."]}}